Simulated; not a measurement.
{"formula": "PbSn3S4", "space_group": "Pm", "property": "band gap", "method": {"name": "HSE06, without phonons or spin–orbit coupling, but for the values that name the coupling", "program": "dft", "known_error": "In our tests on 27 semiconductors to which it gave under 1 eV, HSE06 missed the measured gap by 0.2 eV on average."}, "notes": ["HSE06's band edges were sought on its k-mesh, at points where the ground state's bands lie at or near their edges, and where its own levels pointed to a narrower gap. So a place that symmetry doesn't fix is usually taken from those bands, and is only rough.", "The change that spin–orbit coupling makes to the gap is from HSE06 made self-consistent with it.", "In our tests on 16 gaps under 4 eV, HSE06 with the coupling was 0.2 eV narrower than measured on average, and it can be 1 eV narrower in an ionic crystal.", "Coordinates of k are in the reciprocal axes of the conventional cell.", "The remaining notes are on the crystal's structure and ground state.", "The ground state's two gaps alone don't show whether spin–orbit coupling has inverted the bands."], "values": {"band_gap_eV": 0.85, "gap_type": "indirect", "valence_top_at": "near k = (0.21, 0, −0.05)", "conduction_bottom_at": "zone-boundary point k = (0.5, 0, −0.5)", "least_direct_gap_eV": 1.15, "least_direct_gap_at": "zone-boundary point k = (0.5, 0, −0.5)", "band_gap_with_spin_orbit_eV": 0.72, "least_direct_gap_with_spin_orbit_eV": 1.02}, "structure": {"cell": {"a": 6.223, "b": 4.066, "c": 8.326, "beta": 111.25}, "sites": [["Pb", "1a", 0, 0, 0], ["Sn", "1a", 0.4807, 0, 0.5035], ["Sn", "1b", 0.4383, 0.5, 0.9548], ["Sn", "1b", 0.922, 0.5, 0.4535], ["S", "1a", 0.1705, 0, 0.6488], ["S", "1a", 0.6711, 0, 0.1512], ["S", "1b", 0.2183, 0.5, 0.3004], ["S", "1b", 0.7113, 0.5, 0.7886]], "relaxed_in": "r²SCAN+rVV10", "starting_structure": "a calculated one from the Alexandria database"}, "ground_state": {"method": "r²SCAN+rVV10", "program": "dft", "energy_above_hull_meV_per_atom": 17, "band_gap_eV": 0.59, "band_gap_with_spin_orbit_eV": 0.46, "magnetic_order": "none"}, "run_times": {"this_property": ["HSE06 single point with band energies, 2 runs (8 atoms): 19 s (50 k-points, bands at 6 k-points) and 33 s (96 k-points, bands at 5 k-points) on 16 vCPUs (Intel Xeon).", "HSE06+SOC single point with band energies (8 atoms, 50 k-points, bands at 3 k-points): 3.2 min on 16 vCPUs (Intel Xeon).", "Together these used 66 vCPU-minutes."]}}